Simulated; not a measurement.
{"series": "the step X–H → H in one of that atom's back bonds, in a cell of charge −1 (X is the site's own atom), at the dangling bonds in a stack of Al₂O₃ on cation-terminated In₀.₅Ga₀.₅As(001)", "what_changes": "the site", "about": "These values are gathered from the members' own records, and the series may have further members that aren't given here. A pair of members is compared in the methods that have both. The methods disagree on it if two put it in opposite orders, each by more than any stated margin, and it's otherwise too close to tell if one is within that margin. Signs are counted likewise. A percentage is null where the mean size is within the margin. Agreement between methods doesn't show that they're right.", "quantities": [{"quantity": "the barrier from the start, in eV", "methods_and_checks": ["Plane-wave PAW DFT, with waves that fade out about a cutoff of 510 eV and end at 561, the one k-point (¼, ¼, ¼) and 0.01 eV of Gaussian smearing. A learned potential proposed each route, and r²SCAN and HSE06 each relaxed its ends and its elastic band, unless a member's note says otherwise. The other hybrids are single points on HSE06's path, and the other functionals on r²SCAN's. Each member has its own lowest route, so the partner atoms can differ, as well as what the series changes. A route has a start and an end. Each is this route's own local minimum, with the reactants or the products side by side, and their lowest form can lie well under it. Against 10 measured activation energies of H₂'s reaction with dangling bonds and of the H's loss, with zero-point terms, HSE06 was 0.35 eV off on average (16% of their size). That missed our marks, but beat predicting no change between like cases. The others' mean misses were: HISS 0.36 eV (17%), r²SCAN 0.39 eV (18%). At the Si and Ge of a channel, its barriers counted from H₂ in the gas were on average 0.33 eV too low (21%), and its energies to free an H atom 0.48 eV too high (18%). Some of the measured barriers count from H₂ dissolved in the oxide, which could move that first error by 0.1 eV (6%) either way. Those are all in Si, SiGe, SiC or SiO₂, and no other material's, passivant's or step's energy was checked. For Al₂O₃ on cation-terminated In₀.₅Ga₀.₅As(001), the HSE06 barrier for holes from In₀.₅Ga₀.₅As into amorphous Al₂O₃, as a mean over its interfaces, is 0.50 eV (19%) under one laboratory's measurement. For Al₂O₃ on cation-terminated In₀.₅Ga₀.₅As(001), the HSE06 barrier for electrons from the valence edge of In₀.₅Ga₀.₅As into amorphous Al₂O₃, as a mean over its interfaces, is 0.08 eV (2%) under the median of 2 laboratories' measurements. On Al₂O₃ on cation-terminated In₀.₅Ga₀.₅As(001): The disorder of so small a cell leaves a built-in field of about 0.5 V/nm in the film, in HSE06, which shifts its levels with depth."], "members": [{"member": "a dangling bond on Ga, backed by two As and one O, at H114, 0.5 Å into the In₀.₅Ga₀.₅As from interface 1, the upper cation-terminated (001) face of In₀.₅Ga₀.₅As under Al₂O₃", "note": "In HSE06 and r²SCAN H263 ends on As93 alone, and not midway in a bond. In r²SCAN throughout the step a carrier stays in the stack's own bands, or on atoms further from the site, so the reacting atoms have another charge than the cell's, and the energies have no correction.", "r²SCAN": 1.34}, {"member": "a dangling bond on Ga, backed by two As and one O, at H122, 0.5 Å into the In₀.₅Ga₀.₅As from interface 2, the lower cation-terminated (001) face of In₀.₅Ga₀.₅As under Al₂O₃", "note": "In HSE06 and r²SCAN H263 ends on As10 alone, and not midway in a bond.", "HSE06": 1.34, "HISS": 1.52, "r²SCAN": 1.26}]}, {"quantity": "the reverse barrier, in eV", "methods_and_checks": ["Plane-wave PAW DFT, with waves that fade out about a cutoff of 510 eV and end at 561, the one k-point (¼, ¼, ¼) and 0.01 eV of Gaussian smearing. A learned potential proposed each route, and r²SCAN and HSE06 each relaxed its ends and its elastic band, unless a member's note says otherwise. The other hybrids are single points on HSE06's path, and the other functionals on r²SCAN's. Each member has its own lowest route, so the partner atoms can differ, as well as what the series changes. A route has a start and an end. Each is this route's own local minimum, with the reactants or the products side by side, and their lowest form can lie well under it. Against 10 measured activation energies of H₂'s reaction with dangling bonds and of the H's loss, with zero-point terms, HSE06 was 0.35 eV off on average (16% of their size). That missed our marks, but beat predicting no change between like cases. The others' mean misses were: HISS 0.36 eV (17%), r²SCAN 0.39 eV (18%). At the Si and Ge of a channel, its barriers counted from H₂ in the gas were on average 0.33 eV too low (21%), and its energies to free an H atom 0.48 eV too high (18%). Some of the measured barriers count from H₂ dissolved in the oxide, which could move that first error by 0.1 eV (6%) either way. Those are all in Si, SiGe, SiC or SiO₂, and no other material's, passivant's or step's energy was checked. For Al₂O₃ on cation-terminated In₀.₅Ga₀.₅As(001), the HSE06 barrier for holes from In₀.₅Ga₀.₅As into amorphous Al₂O₃, as a mean over its interfaces, is 0.50 eV (19%) under one laboratory's measurement. For Al₂O₃ on cation-terminated In₀.₅Ga₀.₅As(001), the HSE06 barrier for electrons from the valence edge of In₀.₅Ga₀.₅As into amorphous Al₂O₃, as a mean over its interfaces, is 0.08 eV (2%) under the median of 2 laboratories' measurements. On Al₂O₃ on cation-terminated In₀.₅Ga₀.₅As(001): The disorder of so small a cell leaves a built-in field of about 0.5 V/nm in the film, in HSE06, which shifts its levels with depth."], "members": [{"member": "a dangling bond on Ga, backed by two As and one O, at H114, 0.5 Å into the In₀.₅Ga₀.₅As from interface 1, the upper cation-terminated (001) face of In₀.₅Ga₀.₅As under Al₂O₃", "note": "In HSE06 and r²SCAN H263 ends on As93 alone, and not midway in a bond. In r²SCAN throughout the step a carrier stays in the stack's own bands, or on atoms further from the site, so the reacting atoms have another charge than the cell's, and the energies have no correction.", "r²SCAN": 0.05}, {"member": "a dangling bond on Ga, backed by two As and one O, at H122, 0.5 Å into the In₀.₅Ga₀.₅As from interface 2, the lower cation-terminated (001) face of In₀.₅Ga₀.₅As under Al₂O₃", "note": "In HSE06 and r²SCAN H263 ends on As10 alone, and not midway in a bond.", "HSE06": 0.46, "HISS": 0.48, "r²SCAN": 0.42}]}, {"quantity": "the reaction energy, in eV", "methods_and_checks": ["Plane-wave PAW DFT, with waves that fade out about a cutoff of 510 eV and end at 561, the one k-point (¼, ¼, ¼) and 0.01 eV of Gaussian smearing. A learned potential proposed each route, and r²SCAN and HSE06 each relaxed its ends and its elastic band, unless a member's note says otherwise. The other hybrids are single points on HSE06's path, and the other functionals on r²SCAN's. Each member has its own lowest route, so the partner atoms can differ, as well as what the series changes. A route has a start and an end. Each is this route's own local minimum, with the reactants or the products side by side, and their lowest form can lie well under it. Against 10 measured activation energies of H₂'s reaction with dangling bonds and of the H's loss, with zero-point terms, HSE06 was 0.35 eV off on average (16% of their size). That missed our marks, but beat predicting no change between like cases. The others' mean misses were: HISS 0.36 eV (17%), r²SCAN 0.39 eV (18%). At the Si and Ge of a channel, its barriers counted from H₂ in the gas were on average 0.33 eV too low (21%), and its energies to free an H atom 0.48 eV too high (18%). Some of the measured barriers count from H₂ dissolved in the oxide, which could move that first error by 0.1 eV (6%) either way. Those are all in Si, SiGe, SiC or SiO₂, and no other material's, passivant's or step's energy was checked. For Al₂O₃ on cation-terminated In₀.₅Ga₀.₅As(001), the HSE06 barrier for holes from In₀.₅Ga₀.₅As into amorphous Al₂O₃, as a mean over its interfaces, is 0.50 eV (19%) under one laboratory's measurement. For Al₂O₃ on cation-terminated In₀.₅Ga₀.₅As(001), the HSE06 barrier for electrons from the valence edge of In₀.₅Ga₀.₅As into amorphous Al₂O₃, as a mean over its interfaces, is 0.08 eV (2%) under the median of 2 laboratories' measurements. On Al₂O₃ on cation-terminated In₀.₅Ga₀.₅As(001): The disorder of so small a cell leaves a built-in field of about 0.5 V/nm in the film, in HSE06, which shifts its levels with depth."], "members": [{"member": "a dangling bond on Ga, backed by two As and one O, at H114, 0.5 Å into the In₀.₅Ga₀.₅As from interface 1, the upper cation-terminated (001) face of In₀.₅Ga₀.₅As under Al₂O₃", "note": "In HSE06 and r²SCAN H263 ends on As93 alone, and not midway in a bond. In r²SCAN throughout the step a carrier stays in the stack's own bands, or on atoms further from the site, so the reacting atoms have another charge than the cell's, and the energies have no correction.", "r²SCAN": 1.29}, {"member": "a dangling bond on Ga, backed by two As and one O, at H122, 0.5 Å into the In₀.₅Ga₀.₅As from interface 2, the lower cation-terminated (001) face of In₀.₅Ga₀.₅As under Al₂O₃", "note": "In HSE06 and r²SCAN H263 ends on As10 alone, and not midway in a bond.", "HSE06": 0.87, "HISS": 1.03, "r²SCAN": 0.85}]}]}